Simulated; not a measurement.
{"formula": "Cu2Zn", "space_group": "Cmmm", "property": "orbital make-up of the electronic states", "method": {"name": "r²SCAN, with Löwdin's projections of the states", "program": "our DFT code", "known_error": "In our tests on 61 crystals, our DFT code and VASP agreed within 0.05 eV on a centre and 1 point on a share nine times in ten, but another choice of orbitals often changes a share by 10 to 60% of itself, and typically moves a centre by 0.1 eV, or by 0.3 for an early metal's d and 0.7 for a metal's p."}, "notes": ["Our DFT code projects the states on free atoms' orbitals, made orthogonal by Löwdin's method, and our own script averages over energy, so counts and shares are approximate.", "A shell's centre is the mean energy of the middle 80% of its filled states, over all its element's atoms, and its marks are the means around their 10% and 90% points. Its count includes its share of the bonds, so a formally empty shell has one too.", "In our tests against measurement (in arXiv:1505.05245 and arXiv:2007.11150), r²SCAN put the d states of Zn and Cd 1.6 to 3.2 eV too high.", "Energies are from the Fermi level, and states are counted down to −12 eV, or −17 for Zn 3d. A shell may have gaps between its marks, so its centre is a mean and needn't be a level. Weight in a distant band can pull a mark far out, and the centre too.", "Densities of states are of both spins, and are converged to about 5%, except beside narrow peaks and in dips. Those at the Fermi level are averaged over about 0.1 eV, so beside a steep edge they take in its tail."], "caution": "Some of these results are doubtful; see the notes after them.", "values": {"filled_shells": {"Cu 3d": {"electrons_per_atom": 9.8, "centre_eV": -3.25, "lower_mark_eV": -4.5, "upper_mark_eV": -2.2}, "Zn 3d": {"electrons_per_atom": 10.0, "centre_eV": -7.76, "lower_mark_eV": -8.1, "upper_mark_eV": -7.1}}, "states_at_the_fermi_level_per_eV_per_atom": 0.26, "mean_states_per_eV_per_atom_in_ranges_from_the_fermi_level": {"−1.5 to 0 eV": 0.3, "−0.3 to 0 eV": 0.29, "0 to 0.3 eV": 0.25, "0 to 1.5 eV": 0.24}, "shares_at_the_fermi_level_percent": {"Cu 3d": 21, "Zn 3d": 1, "the rest": 78}, "states_at_the_fermi_level_per_eV_per_atom_of_its_element": {"Cu 3d": 0.082, "Zn 3d": 0.007}}, "structure": {"cell": {"a": 3.649, "b": 11.031, "c": 3.606}, "sites": [["Cu", "2a", 0, 0, 0], ["Cu", "2c", 0.5, 0, 0.5], ["Cu", "4i", 0, 0.3351, 0], ["Zn", "4j", 0, 0.1637, 0.5]], "relaxed_in": "r²SCAN", "starting_structure": "a calculated one from the Alexandria database"}, "ground_state": {"method": "r²SCAN", "program": "our DFT code", "energy_above_hull_meV_per_atom": 4, "magnetic_order": "none"}, "notes_on_the_results": {"notes": ["Within 1.5 eV of the Fermi level the density of states, per eV and atom and averaged over about 0.1 eV, is highest (0.35) at −0.85 eV. Within 1.5 eV of the Fermi level it is lowest (0.20) at the upper end of that range.", "The rest of the states lies in shells that aren't named, such as most elements' outer s, or in no orbital, as between the atoms. At the Fermi level it is so large that the named shells are a poor description. Most metals' empty p shells aren't projected on, so their neighbours' counts and shares take in part of that weight.", "The remaining notes are on the crystal's structure and ground state.", "Learned potentials relaxed some other structures of this formula and put them higher, and DFT didn't calculate them, so one may still be lower."]}, "run_times": {"this_property": ["Our DFT code, r²SCAN single point with density of states (6 atoms, 10×10×10 k-mesh, 6,498-point k-mesh for the density of states): 23 s on 16 vCPUs (AMD EPYC)."]}}